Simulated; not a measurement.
{"formula": "Rb2CuPtO4", "space_group": "Amm2", "property": "band gap", "method": {"name": "HSE06, without phonons or spin–orbit coupling", "program": "dft", "known_error": "In our one test on a magnet of a 4d or 5d metal HSE06's gap was about 2 eV wider than the measured one, and in 44 magnetic insulators of 3d metals it missed by 0.7 eV on average."}, "notes": ["Whether the gap is direct is judged in the zone of the magnetic cell, which is twice as large as the crystal's primitive cell and folds its bands.", "Spin–orbit coupling, which is left out, may change this gap.", "The remaining notes are on the crystal's structure and ground state.", "r²SCAN binds monovalent Cu in oxides too weakly against divalent Cu and the metal, by about 0.1 eV for each Cu atom in our test against measurement. So it makes Cu₂O unstable against CuO and Cu, though the real one is stable.", "The magnetic orders were compared without spin–orbit coupling, which is strong on Pt, and can change which is lowest.", "r²SCAN can choose the wrong magnetic order, or give one to a crystal that really has none."], "caution": "Some of these results are doubtful; see the notes after them.", "structure": {"cell": {"a": 5.773, "b": 4.827, "c": 11.863}, "sites": [["Rb", "2a", 0, 0, 0], ["Rb", "2b", 0.5, 0, 0.3868], ["Cu", "2a", 0, 0, 0.6929], ["Pt", "2b", 0.5, 0, 0.688], ["O", "4c", 0.2272, 0, 0.587], ["O", "4c", 0.2352, 0, 0.7946]], "relaxed_in": "r²SCAN", "starting_structure": "a calculated one from the Open Quantum Materials Database"}, "values": {"band_gap_eV": 1.48, "gap_type": "indirect", "least_direct_gap_eV": 1.54, "band_gap_with_spin_orbit_eV": null, "sizes_of_the_largest_moments_within_atomic_spheres_μB": {"Pt": 0.46}}, "ground_state": {"method": "r²SCAN", "program": "dft", "energy_above_hull_meV_per_atom": 62, "band_gap_eV": 0.28, "band_gap_with_spin_orbit_eV": 0.24, "magnetic_order": "antiferromagnetic"}, "notes_on_the_results": {"notes": ["HSE06 can hold up moments and open a false gap in a compound of a 4d or 5d metal that is really a metal, as many ruthenates and molybdates are.", "HSE06 with spin–orbit coupling isn't set up here for magnets. The change that the coupling makes in r²SCAN would leave a gap of 1.44 eV, but what it does to this partly filled shell there needn't hold in HSE06."]}, "run_times": {"this_property": ["HSE06 single point with band energies, 2 runs (16 atoms, 24 k-points, spin-polarised): 43 s (bands at 6 k-points) and 2.2 min (bands at 2 k-points) on 16 vCPUs."]}}